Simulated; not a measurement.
{"formula": "CuAu3Ga", "space_group": "P-1", "property": "plasma frequency and Fermi velocity", "method": {"name": "r²SCAN", "program": "The DFT code and BoltzTraP2 26.3.1", "known_error": "In our tests on 28 metals, its plasma frequencies missed the measured ones by 13% in the median and were mostly too high, most of all in the magnets Fe and FeSn, at 1.7 and 2.6 times the measured."}, "notes": ["BoltzTraP2 interpolated the bands from 1924 irreducible k-points. The sums over the Fermi surface are at 300 K, without spin–orbit coupling. The plasma frequency is Drude's, unscreened. All electrons are taken to have one mean free path λ, which isn't calculated. Correlations that make electrons heavier are left out."], "structure": {"cell": {"a": 4.618, "b": 4.607, "c": 7.886, "alpha": 72.81, "beta": 88.56, "gamma": 82.2}, "sites": [["Cu", "2i", 0.2128, 0.1951, 0.1962], ["Au", "2i", 0.2645, 0.5932, 0.3777], ["Au", "2i", 0.2627, 0.9759, 0.6163], ["Au", "2i", 0.285, 0.7882, 0.9977], ["Ga", "2i", 0.2212, 0.39, 0.8036]], "relaxed_in": "r²SCAN", "starting_structure": "a calculated one from the Alexandria database"}, "values": {"plasma_frequency_eV": 7.08, "rms_fermi_velocity_1e5_m_per_s": 10.3, "resistivity_times_mean_free_path_1e-16_ohm_m2": 10.5, "lowest_plasma_frequency_eV": 5.89, "highest_plasma_frequency_eV": 7.83, "resistivity_times_mean_free_path_along_best_axis_1e-16_ohm_m2": 8.58, "resistivity_times_mean_free_path_along_worst_axis_1e-16_ohm_m2": 14.7}, "ground_state": {"method": "r²SCAN", "program": "dft", "energy_above_hull_meV_per_atom": 36, "magnetic_order": "none"}, "notes_on_the_results": {"notes": ["The plasma frequency is 7.83 eV at 4° from [110], 7.38 at 5° from [1−10] and 5.89 at 3° from the normal to the ab plane, with a root mean square of 7.08. On their own k-mesh, these sums have 0.29 states per eV and atom at the Fermi level.", "The resistivity times λ is 8.58 × 10⁻¹⁶ Ω m² at 6° from [110], 9.96 at 7° from [1−10] and 14.7 at 3° from the normal to the ab plane, with a harmonic mean of 10.5."]}, "run_times": {"this_property": ["r²SCAN single point with band energies, 6 runs (10 atoms, 320 k-points): from 26 s (bands at 242 k-points) to 35 s (bands at 962 k-points) on 16 vCPUs (AMD EPYC), summing to 3.0 min.", "BoltzTraP2, band interpolation and Boltzmann transport, 3 runs (10 atoms, 6 bands): from 14 s (702 irreducible k-points) to 34 s (1,924 irreducible k-points) on 4 vCPUs (AMD EPYC), summing to 65 s.", "Together these used 52 vCPU-minutes."]}}